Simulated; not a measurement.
{"property": "capture of carriers at a defect's level", "host": "α-quartz SiO₂", "formula": "SiO2", "space_group": "P3_221", "defect": "Ga on a site of Si next to an interstitial H", "symbol": "Ga_Si–H_i", "level": "(-1/-2)", "method": "Every value is calculated by DFT, and not measured, in our plane-wave PAW DFT code. Each is under its method's name: the screened hybrid HSE06; DD-r²SCAN, which is r²SCAN with a share of 1/ε∞ = 0.417 of unscreened exact exchange; the middle-range hybrid HISS; or plain r²SCAN, whose gap is too narrow. The cell has 144 sites, on r²SCAN's lattice, with one mean-value k-point and smooth cutoffs centred on 510 eV (HSE06 and HISS) and 540 eV (DD-r²SCAN and r²SCAN). Each charge's start came from a search of many sites, shapes and spins in r²SCAN and HSE06, on an earlier build. HSE06 relaxed those starts. To find two states that a downhill path joins, one charge's structure is then given the other charge and relaxed. Each method relaxed both states at those spins, and followed each along the line through the minima, with closed shells kept unpolarised. Lower electronic states were searched for at both minima's structures, and not at the other points. The points take a looser SCF tolerance than the default, which moved a test's energy by under 0.2 meV. Where the carrier leaves its orbital on the defect, the difference of the two curves is extended as a straight line. Levels have Kumagai and Oba's correction (Phys. Rev. B 89, 195205), and count from that method's own band edges. The ions beyond the cell are added, as a second vibration that a point charge displaces, to the relaxation energies, Huang–Rhys factors, light, barriers and cross-sections. Cross-sections follow Alkauskas, Yan and Van de Walle (Phys. Rev. B 90, 075202), on each method's anharmonic curves. All take HSE06's electron–phonon coupling with the bands within 26 meV of the edge, uncorrected for the cell's charge, and a point charge's Sommerfeld factor at HSE06's harmonic mean mass. That analysis is by our own code. There is no spin–orbit coupling, dispersion term, vibrational entropy or narrowing of the gap by vibrations.", "lab_check": {"result": "This kind missed most of the marks that were set before it was compared with measurements. Only its levels passed. The figures are HSE06's, mostly for Si, Ge and GaN, and no gate oxide or silicon nitride was checked.", "levels": "Passed in HSE06 and DD-r²SCAN, and missed in the other two. 55 of 57 were found, and missed by 0.13 eV on average (10% of the gap), and by up to 0.67. DD-r²SCAN's missed by 0.13, HISS's by 0.18 and r²SCAN's by 0.28. Differences within a host missed by 0.14 eV, which is 90% of their mean size, though those over 0.2 eV had the right sign in 93% of pairs. The only three in oxides (Ga₂O₃ and ZnO) were all about 0.4 eV too shallow (34 to 71% of their depth). HSE06's gaps of GaN and AlN are 8% too narrow, and the other hybrids' 5 to 16% too wide. Oxides' gaps may be further off.", "relaxation_energies": "Missed. 20 were too large by 0.17 eV on average (53% of the measured mean), as an offset and not a factor, and the other hybrids' were larger still. In GaN about 0.07 eV of that comes from how the measured ones are defined. Changes within a host were good to 28%, and those over 0.1 eV had the right sign in 96% of pairs. Ten phonon energies were 37% too low, largely as they leave out the ions beyond the cell.", "light": "Missed. All 16 energies were too low, by 0.45 eV on average (17%; DD-r²SCAN's missed by 12% and HISS's by 11%) and by up to 1.3 in ZnO, though changes over 0.2 eV within a host all had the right sign. Ten widths in GaN were within 11% on average, but their order was unreliable.", "cross_sections": "Missed badly. 30 of 44 got a value. The 16 that release under three times their relaxation energy were off by a median factor of 10, and by up to 10⁵. The other 14 were off by a median factor of about 6,000, and by up to 10¹⁰ or more, nearly all too low, as were all 7 at attractive centres.", "barriers": "Missed. The cross-sections' own had a value for only 11, which missed by 0.02 eV on average, or as much as their size. Of the 16 classical barriers on the curves, 8 were under 0.1 eV, and the rest were 0.12 to 2.3 eV. So a high barrier or a small cross-section here doesn't show that the real capture is slow."}, "known_error": "A random sample, of 69 levels of 25 defects, was repeated in HSE06 in a cell about twice as large, at one k-point. In gaps over 2 eV the levels moved by 0.3% of the gap on average, the relaxation energies by 1.5% of their mean and the barriers by 5% of theirs. In narrower gaps those were 1.3%, 7% and 27%, the last mostly in a few cases. Cross-sections typically moved under twofold, but at worst by over 10⁵ (in Ge). By the later, fuller set of those repeats, about one in nine distances between the minima, and one in seven Huang–Rhys factors, moved by 10% or more. Searching 26 crossings in all coordinates changed their barriers by about 20% of their mean, and lowered 5 by over 0.1 eV. In a small cell, VASP's HSE06 repeated 172 sums of the two relaxation energies to 0.3% of their mean in the wider gaps, and to 0.5% in the narrower. In one more it ended in another electronic state, and was 55% higher. A barrier that rests on an extended curve is rough. Searching 61 defects again, with three times the random moves, found a lower state at 7 of their 183 stable charges (4%).", "definitions": "Q is the mass-weighted distance along the straight line from the higher charge's minimum (x = 0) to the lower's (x = 1). A charge's relaxation energy is its energy at the other's structure above its own minimum. Its phonon energy is from the cell's curvature along Q about that minimum, and its Huang–Rhys factor counts the phonons in its relaxation. A barrier on the curves is the least classical energy at which the two states meet, with the carrier at its band's edge. Tunnelling or a crossing off the line can make a real activation energy far lower, and a repulsive centre's field adds to it. Marcus's is (released − λ)²/4λ, for the mean relaxation energy λ, where the two are within twofold. A capture is inverted if it releases more than the final charge's relaxation energy. Light's energies are vertical ones, between the level and that band's edge. They're given where they lie in the gap and both charges keep the carrier on the defect, and don't show that it glows. A width is at half height, for a Gaussian. It takes one vibration along the line for all those in the cell, and so is narrower than they would give wherever soft and stiff ones both take part. A cross-section is for direct capture by many phonons alone, into one final structure, and is the coefficient over √(3kT/m), with the density-of-states mass. It leaves out capture through excited or hydrogen-like states, other vibrations, Auger capture and light, so a real one can be far larger. The carrier is taken to be in its band, though many oxides trap holes by themselves. A host's atom between the sites, with an empty site beside it, has sometimes just swung aside by about 1 Å, with its bonds whole. A small v is a vacancy.", "notes_with_values_in_HSE06_unless_they_name_another_method": ["Some of these results are doubtful; see the notes after them."], "band_gap_eV": {"HSE06": 7.82, "DD-r²SCAN": 10.58, "HISS": 8.97, "r²SCAN": 6.61}, "level_above_valence_band_eV": {"HSE06": 6.62, "DD-r²SCAN": 8.66, "HISS": 7.49, "r²SCAN": 5.76}, "distance_between_the_minima_u½Å": {"HSE06": 7.53, "DD-r²SCAN": 7.66, "HISS": 7.59, "r²SCAN": 7.84}, "longest_move_of_an_atom_Å": {"HSE06": 0.55, "DD-r²SCAN": 0.56, "HISS": 0.55, "r²SCAN": 0.57}, "part_of_each_relaxation_energy_from_ions_beyond_the_cell_eV": 0.33, "states": [{"charge": -1, "net_spin_μB": 1, "structure_in_HSE06": "One Ga lies between the sites, with 3 O at 1.82 to 1.93 Å. One H lies between the sites, with 1 O at 0.98 Å. A 4-fold site of Si is empty, 1.11 Å from the Ga and 1.46 Å from the H. Those two atoms are 2.52 Å apart.", "relaxation_energy_eV": {"HSE06": 2.29, "DD-r²SCAN": 2.54, "HISS": 2.5, "r²SCAN": 2.2}, "phonon_energy_meV": {"HSE06": 20, "DD-r²SCAN": 21, "HISS": 21, "r²SCAN": 20}, "Huang_Rhys_factor": {"HSE06": 100.0, "DD-r²SCAN": 110.0, "HISS": 110.0, "r²SCAN": 99.0}}, {"charge": -2, "net_spin_μB": 0, "structure_in_HSE06": "One Ga lies between the sites, with 3 O at 1.85 to 2.00 Å and 1 Si at 2.50 Å. One H lies between the sites, with 1 O at 0.98 Å. A 4-fold site of Si is empty, 1.61 Å from the Ga and 1.04 Å from the H. Those two atoms are 2.62 Å apart.", "relaxation_energy_eV": {"HSE06": 1.97, "DD-r²SCAN": 2.06, "HISS": 2.1, "r²SCAN": 1.81}, "phonon_energy_meV": {"HSE06": 29, "DD-r²SCAN": 29, "HISS": 29, "r²SCAN": 28}, "Huang_Rhys_factor": {"HSE06": 60.0, "DD-r²SCAN": 62.0, "HISS": 64.0, "r²SCAN": 56.0}}], "electron_capture": {"reaction": "Ga_Si–H_i(-1) + e⁻ → Ga_Si–H_i(-2)", "centre": "repulsive", "energy_released_eV": {"HSE06": 1.2, "DD-r²SCAN": 1.92, "HISS": 1.49, "r²SCAN": 0.85}, "barrier_on_the_curves_eV": {"DD-r²SCAN": 0.01}, "Marcus's_barrier_eV": {"HSE06": 0.1, "DD-r²SCAN": 0.02, "HISS": 0.07, "r²SCAN": 0.17}, "absorbed_light_that_frees_the_carrier_eV": {"HSE06": 3.5, "DD-r²SCAN": 4.47, "HISS": 3.99, "r²SCAN": 3.05}, "doubts_on_the_cross_section": "A point charge overstates the repulsion of so heavy or weakly screened a carrier.", "direct_multiphonon_cross_section_at_300_K_cm²": {"HSE06": 3e-20, "DD-r²SCAN": 2.1e-17, "HISS": 4.8e-19, "r²SCAN": 1.7e-22}, "its_range_among_the_hybrids_in_decades": 2.8, "in_HSE06": {"coupling_eV_per_u½Å": 0.079, "coupling_taken_at": "Ga_Si–H_i(-2)", "Sommerfeld_factor_at_300_K": 3.5e-05, "coefficient_at_300_K_cm³_per_s": 5e-13, "cross_section_cm²": {"150 K": 3e-23, "450 K": 6.2e-19}, "its_activation_energy_near_300_K_eV": 0.21}}, "hole_capture": {"reaction": "Ga_Si–H_i(-2) + h⁺ → Ga_Si–H_i(-1)", "centre": "attractive", "energy_released_eV": {"HSE06": 6.62, "DD-r²SCAN": 8.66, "HISS": 7.49, "r²SCAN": 5.76}, "barrier_rests_on_an_extended_curve_in": "r²SCAN", "barrier_on_the_curves_eV": {"HSE06": "over 2.5", "DD-r²SCAN": "over 2.5", "HISS": "over 2.5", "r²SCAN": "over 2.5"}, "Marcus's_barrier_eV": {"HSE06": 2.36, "DD-r²SCAN": "over 2.5", "HISS": "over 2.5", "r²SCAN": 1.76}, "emitted_light_eV": {"HSE06": 4.32, "DD-r²SCAN": 6.11, "HISS": 4.99, "r²SCAN": 3.56}, "its_width_at_0_K_eV": {"HSE06": 0.63, "DD-r²SCAN": 0.65, "HISS": 0.65, "r²SCAN": 0.61}, "doubts_on_the_cross_section": "An attractive centre often captures much faster through its hydrogen-like states.", "direct_multiphonon_cross_section_at_300_K_cm²": {"HSE06": "under 1e-24", "DD-r²SCAN": "under 1e-24", "HISS": "under 1e-24", "r²SCAN": "under 1e-24"}, "in_HSE06": {"coupling_eV_per_u½Å": 0.03, "coupling_taken_at": "Ga_Si–H_i(-1)", "Sommerfeld_factor_at_300_K": 130.0}}, "agreement_between_methods": {"the_level_lies": {"in the gap's upper half": "HSE06, DD-r²SCAN, HISS and r²SCAN"}, "the_lower_barrier_on_the_curves_is": {"the electron's": "HSE06, DD-r²SCAN, HISS and r²SCAN"}, "the_electron's_capture_is": {"not inverted": "HSE06, DD-r²SCAN, HISS and r²SCAN"}, "the_hole's_capture_is": {"inverted": "HSE06, DD-r²SCAN, HISS and r²SCAN"}, "range_of_λ_among_the_hybrids_as_percent_of_its_mean": 8}, "atoms_in_HSE06": {"orbital_that_takes_the_carrier": "By Löwdin's projections at x = 0.4 and one k-point, which can make like atoms differ, it has 56% on Ga1 (mostly s), 7% on Si1 (mostly p), 6% on O3 (mostly p) and 6% on O5 (mostly p), and 2% on the half of the atoms that is furthest from the defect.", "bonds_and_near_distances_that_change_most_Å_from_-1_to_-2": ["Si1–Ga1 3.396 → 2.505", "Si1–O8 1.609 → 1.747", "O2–Ga1 1.928 → 2.005", "Si1–O7 1.609 → 1.680", "Si1–O5 1.599 → 1.667", "Si1–O6 1.614 → 1.681"], "columns": "atom | place at x = 0, in Å from the defect's middle | move to x = 1, in Å | moments at x = 0 and 1, in μB | Bader charges likewise", "nearest_atoms": ["Ga1 | 0.28 1.04 0.54 | 0.02 0.55 0.01 | 0.52 0.00 | 1.42 1.11", "H1 | -0.43 -1.16 -0.46 | 0.20 0.32 0.18 | 0.00 0.00 | 0.67 0.68", "O1 | -0.04 -1.17 -1.36 | -0.08 -0.09 0.20 | 0.00 0.00 | -1.51 -1.52", "O2 | -0.85 -0.46 0.99 | 0.13 0.41 0.12 | 0.08 0.00 | -1.54 -1.57", "O3 | -0.13 1.67 -1.11 | -0.02 -0.14 -0.13 | 0.07 0.00 | -1.54 -1.56", "O4 | 1.96 0.30 0.41 | -0.07 0.26 0.05 | 0.07 0.00 | -1.53 -1.56", "O5 | -0.33 2.95 2.63 | 0.07 0.01 0.39 | 0.07 0.00 | -1.71 -1.70", "O6 | 1.64 3.94 1.18 | 0.18 0.13 0.11 | 0.02 0.00 | -1.69 -1.69", "Si1 | 0.16 4.21 1.76 | 0.05 -0.38 -0.09 | 0.03 0.00 | 3.35 2.92", "O7 | -0.81 4.55 0.53 | -0.01 -0.02 0.01 | 0.01 0.00 | -1.68 -1.69", "O8 | 0.17 5.45 2.78 | 0.00 -0.18 -0.13 | 0.00 0.00 | -1.68 -1.66"]}, "curves_in_HSE06": {"columns": "x | Q in u½Å | the cell's energy in eV above its own minimum, of Ga_Si–H_i(-1) | of Ga_Si–H_i(-2). Brackets mark a point that the curve leaves out, as one charge's electrons are changing their state there or before it, and a dash one that wasn't obtained.", "points": ["-0.82 | -6.18 | 2.608 | 4.623", "-0.62 | -4.69 | 1.416 | 3.437", "-0.43 | -3.24 | 0.625 | 2.608", "-0.26 | -1.93 | 0.204 | 2.100", "0.00 | 0.00 | 0.000 | 1.635", "0.20 | 1.51 | 0.092 | 1.347", "0.40 | 3.01 | 0.323 | 0.999", "0.60 | 4.52 | 0.664 | 0.576", "0.80 | 6.03 | 1.172 | 0.181", "1.00 | 7.53 | 1.962 | 0.000", "1.19 | 8.94 | 3.076 | 0.225", "1.30 | 9.78 | 3.965 | 0.627", "1.43 | 10.76 | 5.268 | 1.431", "1.56 | 11.72 | 6.861 | 2.636"]}, "host_crystal": {"primitive_cell_Å": ["4.9192 0.0000 0.0000", "-2.4596 4.2602 0.0000", "0.0000 0.0000 5.4160"], "supercell_matrix": [[-2, 1, 0], [-2, -3, 0], [2, 1, 2]], "nearest_image_Å": 13, "means_over_directions_in_r²SCAN": {"optical_permittivity": 2.4, "static_permittivity": 4.5, "mean_longitudinal_optical_phonon_meV": 124}, "masses_of_one_band_and_valley_in_HSE06": {"electron": {"density_of_states": 0.49, "harmonic_mean": 0.49}, "hole": {"density_of_states": 4.2, "harmonic_mean": 3.0}}}, "notes_on_the_results": {"notes_with_values_in_HSE06_unless_they_name_another_method": ["In Ga_Si–H_i(-1), Ga has left its site.", "Ga_Si–H_i(-1) is never the lowest charge (a negative U), by at least 0.78 eV: 0 and -2 are equal at 6.54 eV from the valence band's edge.", "This Ga_Si–H_i(-2) lies 0.86 eV above the lowest that was found at that charge, and so is metastable. The level between the two charges' lowest states is at 5.76 eV from the valence band's edge.", "In Ga_Si–H_i(-2), Ga has left its site.", "In the search for starts this pair at -2 lay above its separated parts at every Fermi level, so there it isn't bound, and would last only while they can't move.", "A level that involves a strongly relaxed state can depend on the cell. "]}, "run_times": ["HSE06 relaxation and search for lower electronic states in our DFT code, 4 runs (145 atoms): 18 to 32 s each on one H100.", "HSE06 in our DFT code: both charges' relaxations, the points of both curves, and the searches for lower electronic states (145 atoms): 122 s on one H100.", "HSE06 relaxation of the perfect supercell, and band edges in the primitive cell, in our DFT code (144 atoms): 15 s on one H200.", "HSE06 electron–phonon couplings with the band edges in our DFT code (145 atoms): 130 s on one H100.", "DD-r²SCAN in our DFT code: both charges' relaxations, the points of both curves, and the searches for lower electronic states (145 atoms): 184 s on one H100.", "DD-r²SCAN relaxation of the perfect supercell, and band edges in the primitive cell, in our DFT code (144 atoms): 14 s on one H200.", "HISS in our DFT code: both charges' relaxations, the points of both curves, and the searches for lower electronic states (145 atoms): 193 s on one H100.", "HISS relaxation of the perfect supercell, and band edges in the primitive cell, in our DFT code (144 atoms): 24 s on one H200.", "r²SCAN in our DFT code: both charges' relaxations, the points of both curves, and the searches for lower electronic states (145 atoms): 419 s on 32 vCPUs (AMD EPYC).", "r²SCAN relaxation of the perfect supercell, and band edges in the primitive cell, in our DFT code (144 atoms): 10 s on 32 vCPUs (AMD EPYC)."]}